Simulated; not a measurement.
{"formula": "KGaGe2F8", "space_group": "P-1", "property": "relaxed structure and formation energy", "method": {"name": "r²SCAN+rVV10", "program": "dft", "known_error": "On layered crystals in our tests, it missed measured formation enthalpies by 0.08 eV per atom and volumes by 1.9% on average; but in 131 F-rich crystals, r²SCAN+rVV10, mostly without a U, made every volume smaller than the measured one, by 6% on average. Its competing phases and elements may have used any of our builds. Put on one zero, their energies agreed within 0.13 meV per atom in nine of ten, but about one magnetic run in fifty ended in another state."}, "notes": ["The hull is built from a list of measured and predicted phases of these elements, in the same method. Most of those were relaxed by a learned potential and then loosely by DFT, which in a few left the potential's cell as it was.", "A label such as F1 counts that element's sites, in the structure's order.", "The formation energy is relative to bcc K, α-Ga, diamond Ge and F₂ molecules.", "Our list of phases has no other structure of this formula, so none was compared.", "The gap of a halide in r²SCAN+rVV10 is typically 25 to 35% too narrow, by our tests."], "caution": "Some of these results are doubtful; see the notes after them.", "values": {"formation_energy_eV_per_atom": -2.602, "energy_above_hull_meV_per_atom": 78, "cohesive_energy_eV_per_atom": 4.2, "band_gap_eV": 4.46, "gap_is_direct": true, "least_direct_gap_eV": 4.46, "density_g_per_cm3": 3.79, "volume_Å3_per_atom": 14.84, "magnetic_order": "none", "dimensions_of_bonding": 3, "is_polar": false, "nearest_neighbours_Å": {"Ga–F": 1.81, "Ge–F": 1.82, "K–F": 2.58}, "neighbours": {"K": "10 F at 2.58 to 3.24 Å", "Ga": "6 F (2 at 1.81, 2 at 1.94 and 2 at 1.97 Å) [GaF₆ octahedron, angles 87 to 93°]", "Ge": "3 F (1 at 1.82, 1 at 1.95 and 1 at 1.96 Å) [GeF₃ trigonal pyramid]", "F1": "1 Ga at 1.81 Å and 1 K at 2.71 Å", "F2 and F3": "1 Ga at 1.94 to 1.97 Å, 1 Ge at 1.95 to 1.96 Å (Ga–F–Ge 126 to 162°) and 1 K at 2.74 to 3.01 Å", "F4": "1 Ge at 1.82 Å and 2 K at 2.58 and 3.24 Å"}, "shortest_distances_of_other_pairs_Å": {"Ge–Ge": 3.18, "Ga–Ge": 3.5, "K–Ga": 3.51, "K–Ge": 3.7}, "lowest_mixture_of_other_formulas": [{"formula": "K2GeF6", "space_group": "P-3m1", "share_of_atoms": 0.375, "formation_energy_eV_per_atom": -3.05, "structure_is_from": "the Materials Project"}, {"formula": "GaF3", "space_group": "R-3c", "share_of_atoms": 0.333, "formation_energy_eV_per_atom": -2.944, "structure_is_from": "the Materials Project"}, {"formula": "Ge3F8", "space_group": "P2_1/c", "share_of_atoms": 0.229, "formation_energy_eV_per_atom": -2.425, "structure_is_from": "the Materials Project"}, {"formula": "Ge", "share_of_atoms": 0.062}], "energy_above_that_mixture_meV_per_atom": 78}, "structure": {"cell": {"a": 5.157, "b": 5.045, "c": 7.012, "alpha": 96.06, "beta": 100.1, "gamma": 93.16}, "sites": [["K", "1a", 0, 0, 0], ["Ga", "1b", 0, 0, 0.5], ["Ge", "2i", 0.469, 0.5456, 0.2763], ["F", "2i", 0.0512, 0.2745, 0.3601], ["F", "2i", 0.2643, 0.8233, 0.3776], ["F", "2i", 0.2726, 0.1532, 0.723], ["F", "2i", 0.2841, 0.5963, 0.0387]], "relaxed_in": "r²SCAN+rVV10", "before_relaxation": {"source": "a calculated one from the Alexandria database", "space_group": "P-1", "cell": {"a": 5.036, "b": 5.56, "c": 7.461, "alpha": 97.89, "beta": 92.63, "gamma": 92.86}, "sites": [["K", "1a", 0, 0, 0], ["Ga", "1b", 0, 0, 0.5], ["Ge", "2i", 0.4902, 0.5601, 0.2708], ["F", "2i", 0.1484, 0.1918, 0.3435], ["F", "2i", 0.2506, 0.7454, 0.4307], ["F", "2i", 0.2534, 0.1425, 0.7066], ["F", "2i", 0.3114, 0.6575, 0.071]]}}, "notes_on_the_results": {"notes": ["DFT reaches this structure both by itself and after a learned potential has taken the relaxation's first steps. No distortion of lower symmetry was looked for, except any that an order of spins or orbitals brings, so the crystal may be unstable against one.", "The crystal's relaxation moved far from the starting structure.", "Through its 6 F, Ga shares corners with 4 Ge. Through its 3 F, Ge shares corners with 2 Ga. That count leaves out K.", "The crystal's strongest bonds, judged by their lengths, formed layers before its relaxation, and now form a three-dimensional network. A bond that joins them, K–F, has shortened from 3.86 to 3.24 Å.", "No moments survive from a start with parallel spins.", "The band gap is direct, at the zone-boundary point k = (0.5, 0, 0). Here k is in the reciprocal axes of the conventional cell."]}, "run_times": {"relaxation_and_ground_state": ["The learned potential PET-MAD, first guess at the structure, which DFT may not use (12 atoms): 17 s on 4 vCPUs (AMD EPYC).", "r²SCAN+rVV10 single point, 2 runs (12 atoms, 48 k-points, spin-polarised): 7 to 9 s each on 16 vCPUs (Intel Xeon).", "r²SCAN+rVV10 relaxation, 5 runs (12 atoms): from 6 s (40 k-points, 2 steps) to 22 s (48 k-points, 18 steps) on 16 vCPUs (Intel Xeon), summing to 60 s.", "r²SCAN+rVV10 single point with band energies, 2 runs (12 atoms, 60 k-points): 4 s (bands at 32 k-points) and 10 s (bands at 178 k-points) on 16 vCPUs.", "Together these used 25 vCPU-minutes."]}}